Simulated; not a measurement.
{"formula": "Ca2ZrMoO6", "space_group": "P-1", "property": "electric field gradients and quadrupole couplings", "method": {"name": "r²SCAN+U (U = 2.7 eV on Mo)", "program": "dft", "known_error": "In our tests on 74 crystals, none a known magnet or with a U, 83 quadrupole couplings lay typically 10% from the measured ones, but small ones can be far off, and in four salts with nearly degenerate d orbitals Fe's Mössbauer splittings were mostly 1.6 to 3 times too large."}, "notes": ["The gradients are for atoms at rest. Vzz is the tensor's principal value of largest size. A coupling is the size of eQVzz/h, for the isotope's tabulated quadrupole moment Q (Stone, IAEA, INDC(NDS)-0833, 2021). A site's number counts its element's sites in the structure's order.", "The gradients are those of the magnetic state, whose order, uneven filling of the orbitals or slight distortion can give a site a gradient or an asymmetry that the structure's symmetry forbids. Where it makes a site's atoms differ, the largest is given. An NQR line leaves out the hyperfine field of that order, which would split it.", "The remaining notes are on the crystal's structure and ground state.", "The gap in r²SCAN+U may be too narrow, but a U on Mo or W can also open a gap in a crystal that is really a metal.", "r²SCAN+U can choose the wrong magnetic order, or give one to a crystal that really has none."], "caution": "Some of these results are doubtful; see the notes after them.", "values": {"sites": {"Ca": {"Vzz_1e21_V_per_m2": -2.61, "asymmetry": 0.46, "isotope": "43Ca", "quadrupole_coupling_size_MHz": 2.58, "highest_NQR_line_MHz": 0.54}, "Zr": {"Vzz_1e21_V_per_m2": -4.38, "asymmetry": 0.37, "isotope": "91Zr", "quadrupole_coupling_size_MHz": 18.6, "highest_NQR_line_MHz": 5.45}, "Mo": {"Vzz_1e21_V_per_m2": -11.7, "asymmetry": 0.15, "isotope": "95Mo", "quadrupole_coupling_size_MHz": 6.2, "highest_NQR_line_MHz": 1.85}, "O1": {"Vzz_1e21_V_per_m2": 1.75, "asymmetry": 0.96, "Vzz_axis": "towards a neighbouring Mo", "isotope": "17O", "quadrupole_coupling_size_MHz": 1.09, "highest_NQR_line_MHz": 0.289}, "O2": {"Vzz_1e21_V_per_m2": -2.81, "asymmetry": 0.6, "Vzz_axis": "at 90° to its shortest bond (to Mo)", "isotope": "17O", "quadrupole_coupling_size_MHz": 1.74, "highest_NQR_line_MHz": 0.492}, "O3": {"Vzz_1e21_V_per_m2": 2.6, "asymmetry": 0.63, "Vzz_axis": "towards a neighbouring Mo", "isotope": "17O", "quadrupole_coupling_size_MHz": 1.61, "highest_NQR_line_MHz": 0.453}}}, "structure": {"cell": {"a": 5.569, "b": 5.593, "c": 5.641, "alpha": 60.28, "beta": 60.63, "gamma": 89.71}, "sites": [["Ca", "2i", 0.2547, 0.7566, 0.5182], ["Zr", "1a", 0, 0, 0], ["Mo", "1e", 0.5, 0.5, 0], ["O", "2i", 0.1898, 0.3202, -0.0002], ["O", "2i", 0.2662, 0.7543, 0.0998], ["O", "2i", 0.3068, 0.191, 0.5028]], "relaxed_in": "r²SCAN+U (U = 2.7 eV on Mo)", "starting_structure": "a calculated one from the Alexandria database"}, "ground_state": {"method": "r²SCAN+U", "program": "dft", "energy_above_hull_meV_per_atom": 31, "magnetic_order": "antiferromagnetic"}, "notes_on_the_results": {"notes": ["By Löwdin's projections, O1's p orbital along the axis of Vzz holds 1.63 electrons, and the two across it 1.69 each on average; O2's p orbital along the axis of Vzz holds 1.72 electrons, and the two across it 1.65 each on average; O3's p orbital along the axis of Vzz holds 1.62 electrons, and the two across it 1.71 each on average. These counts move charge from anions to cations, so they compare only between sites with like neighbours, and to about 0.03 electron. In our tests an imbalance of under 0.2 electron followed the gradient poorly.", "Where the asymmetry is near 1, Vzz's sign and axis say little.", "The remaining notes are on the crystal's structure and ground state.", "The electrons with a U may settle in several states, and this is the lowest that a search found in this cell."]}, "run_times": {"this_property": ["r²SCAN+U single point with electric field gradients (20 atoms, 196 k-points, spin-polarised): 80 s on 16 vCPUs (AMD EPYC).", "r²SCAN+U single point (20 atoms, 196 k-points, spin-polarised): 99 s on 16 vCPUs (AMD EPYC).", "Together these used 48 vCPU-minutes."]}}